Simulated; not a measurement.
{"formula": "CaAg2S2", "space_group": "P-3m1", "property": "phonon spectrum", "method": {"name": "harmonic phonons by finite displacements in r²SCAN", "program": "The DFT code for the forces and phonopy 4.13 for the interpolation, with our own scripts for the force constants and sums", "known_error": "In our tests of r²SCAN on insulators without moments, the highest optical frequency at Γ, without any longitudinal shift, was typically 1.3% from the measured one (91 crystals) and the entropy at 298 K 1.2% (62), with nine in ten within about 6 and 4%, but one soft polar mode was 30% too low."}, "notes": ["The force constants are from frozen waves at 8 distinct wavevectors, on a superlattice that is at least 13 Å across.", "The LO–TO splitting is from Born charges and ε∞ found by perturbation theory with r²SCAN.", "The optical frequencies at Γ are without the shift of the longitudinal modes.", "The sums over the modes are given whether or not the crystal survives to each temperature, and leave out anharmonicity and thermal expansion.", "An instability between the calculated wavevectors could be missed, as could a weak one to a uniform strain.", "The Debye temperature is that of a Debye spectrum with the same mean frequency, and can lie far from the usual one, which rests on the sound waves.", "The dispersion's lines are in the reciprocal axes of the conventional cell, and run from Γ up to the wave that doubles the primitive cell. A point with * is interpolated, which is least sure for the lowest branches, and can make a real mode imaginary. At ζ = 0 the longitudinal modes have their shift for that direction.", "The remaining notes are on the crystal's structure and ground state.", "r²SCAN puts Cu's and Ag's filled d levels too high, so such a compound's gap is typically 0.6 to 1.1 eV too narrow, and can close."], "structure": {"cell": {"a": 4.175, "c": 6.862}, "sites": [["Ag", "2d", "1/3", "2/3", 0.3811], ["Ca", "1a", 0, 0, 0], ["S", "2d", "1/3", "2/3", 0.7755]], "relaxed_in": "r²SCAN", "starting_structure": "a calculated one, made by putting other elements into a structure from the Materials Project or the Crystallography Open Database and relaxing it with the learned potential PET-OMat"}, "values": {"has_imaginary_modes": false, "highest_frequency_cm-1": 301, "optical_frequencies_at_gamma_cm-1": [79, 79, 85, 91, 91, 128, 197, 197, 201, 201, 219, 259], "highest_longitudinal_frequency_at_gamma_cm-1": 293, "frequencies_at_zone_boundary_cm-1": {"L": [40, 43, 52, 78, 79, 87, 130, 140, 192, 214, 214, 215, 218, 262, 266], "M": [42, 44, 47, 75, 82, 92, 138, 141, 192, 194, 207, 231, 240, 259, 265], "A": [45, 45, 57, 57, 68, 84, 117, 117, 152, 173, 173, 214, 214, 236, 301]}, "dispersion_cm-1": {"(ζ, 0, 0)": {"ζ = 0": [0, 0, 0, 79, 79, 85, 91, 97, 128, 197, 197, 201, 219, 259, 284], "ζ = 1/8*": [24, 28, 44, 73, 77, 82, 100, 112, 137, 195, 207, 208, 212, 256, 283], "ζ = 1/4": [36, 46, 55, 69, 76, 82, 117, 148, 152, 193, 198, 218, 231, 249, 280], "ζ = 3/8*": [40, 44, 51, 75, 81, 85, 133, 148, 181, 192, 202, 227, 240, 251, 273], "ζ = 1/2": [42, 44, 47, 75, 82, 92, 138, 141, 192, 194, 207, 231, 240, 259, 265]}, "(ζ, ζ, 0)": {"ζ = 0": [0, 0, 0, 79, 79, 85, 91, 97, 128, 197, 197, 201, 219, 259, 284], "ζ = 1/6*": [39, 46, 54, 72, 80, 82, 126, 150, 158, 194, 208, 215, 240, 246, 276], "ζ = 1/4": [42, 43, 49, 81, 84, 84, 140, 153, 182, 206, 215, 233, 237, 252, 262], "ζ = 1/3*": [42, 46, 46, 82, 85, 85, 136, 175, 175, 221, 222, 222, 250, 250, 254], "ζ = 1/2": [42, 44, 47, 75, 82, 92, 138, 141, 192, 194, 207, 231, 240, 259, 265]}, "(0, 0, ζ)": {"ζ = 0": [0, 0, 0, 79, 79, 85, 91, 91, 142, 197, 197, 201, 201, 259, 293], "ζ = 1/8*": [15, 15, 26, 75, 75, 85, 96, 96, 143, 191, 191, 205, 205, 256, 295], "ζ = 1/4*": [28, 28, 48, 68, 68, 85, 106, 106, 146, 183, 183, 210, 210, 248, 298], "ζ = 3/8*": [39, 39, 61, 61, 63, 85, 114, 114, 150, 176, 176, 213, 213, 239, 300], "ζ = 1/2": [45, 45, 57, 57, 68, 84, 117, 117, 152, 173, 173, 214, 214, 236, 301]}}, "density_of_states": {"bin_width_cm-1": 20, "percent_of_modes": [0, 2, 17, 9, 11, 2, 6, 8, 2, 7, 13, 9, 8, 6, 1, 0]}, "mean_frequency_cm-1": 147, "mean_frequency_by_element_cm-1": {"Ag": 71, "Ca": 168, "S": 212}, "debye_temperature_of_the_mean_frequency_K": 281, "widest_gap_cm-1": 0, "zero_point_energy_meV_per_atom": 27.3, "vibrational_free_energy_meV_per_atom": {"50 K": 26, "100 K": 20, "200 K": -4, "298 K": -39, "600 K": -190, "1000 K": -450}, "vibrational_entropy_J_per_K_mol_atoms": {"50 K": 6.5, "100 K": 15.8, "200 K": 29.6, "298 K": 38.8, "600 K": 55.8, "1000 K": 68.4}, "isochoric_heat_capacity_J_per_K_mol_atoms": {"50 K": 9.6, "100 K": 17.1, "200 K": 22.3, "298 K": 23.7, "600 K": 24.6, "1000 K": 24.8}, "isochoric_specific_heat_at_298_K_J_per_g_K": 0.37, "mean_on_site_force_constant_N_per_m": {"Ag": 40, "Ca": 72, "S": 90}, "rms_displacement_along_one_axis_at_298_K_Å": {"Ag": 0.148, "Ca": 0.102, "S": 0.098}, "rms_displacement_along_one_axis_at_0_K_Å": {"Ag": 0.052, "Ca": 0.053, "S": 0.053}, "rms_displacement_by_axis_at_298_K_Å": {"Ag": {"c": 0.148, "perpendicular to c": 0.148}, "Ca": {"c": 0.105, "perpendicular to c": 0.1}, "S": {"c": 0.097, "perpendicular to c": 0.098}}}, "ground_state": {"method": "r²SCAN", "program": "dft", "energy_above_hull_meV_per_atom": 21, "magnetic_order": "none"}, "notes_on_the_results": {"notes": ["The zone's boundary is listed only where a wave doubles the cell. The softest mode there has 95% of its kinetic energy on Ag, and moves the atoms mostly perpendicular to c. Ag moves furthest.", "The spectrum has no gap wider than 6 cm⁻¹."]}, "run_times": {"this_property": ["r²SCAN single point, 22 runs: from 9 s (5 atoms, 288 k-points) to 37 s (10 atoms, 144 k-points) on 4 vCPUs (AMD EPYC), summing to 9.3 min.", "r²SCAN single point, 18 runs (20 atoms, 72 k-points): 15 to 23 s each on 16 vCPUs (AMD EPYC), summing to 5.8 min.", "r²SCAN DFPT permittivity and Born charges with their ground state (5 atoms, 288 k-points, further k-points of its own for the field's response): 22 s on 16 vCPUs (AMD EPYC).", "phonopy, phonon spectrum and thermal properties from given force constants (5 atoms): 2 s on 4 vCPUs (AMD EPYC).", "phonopy, phonon density of states from given force constants (5 atoms): 2 s on 4 vCPUs (AMD EPYC).", "phonopy, phonon dispersion from given force constants (5 atoms): 2 s on 4 vCPUs (AMD EPYC).", "Together these used 2.3 vCPU-hours."]}}